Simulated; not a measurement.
{"formula": "NiCrTeO6", "space_group": "P-31c", "property": "phonon spectrum", "method": {"name": "harmonic phonons by finite displacements in r²SCAN+U", "program": "Our DFT code for the forces and phonopy 4.13 for the interpolation, with our own scripts for the force constants and sums", "known_error": "In our tests of r²SCAN, 11 of 136 crystals with a measured structure had an imaginary mode, and in 7 crystals whose lowest mode was at 20i to 73i cm⁻¹, VASP's lay within 9 cm⁻¹ of it."}, "notes": ["The force constants are from frozen waves at 4 distinct wavevectors, on a superlattice that is at least 10 Å across.", "The electrons are smeared by 0.15 eV, which weakens any anomaly that comes from the Fermi surface.", "The zone's boundary is listed only where a wave doubles the cell.", "The forces are those of its calculated ferrimagnetic order at 0 K.", "r²SCAN can invent an imaginary mode in a magnetic metal: in our test it gave a stable ferromagnet (hcp Co) a large one, in two programs.", "The k-points can move a metal's low modes far: in our tests a denser mesh raised one by half in one metal, and made a large imaginary one real in another.", "The dispersion's lines are in the reciprocal axes of the conventional cell, and run from Γ up to the wave that doubles the primitive cell. A point with * is interpolated, which is least sure for the lowest branches, and can make a real mode imaginary.", "A negative frequency is an imaginary one.", "The values leave out spin–orbit coupling.", "The remaining notes are on the crystal's structure and ground state.", "r²SCAN+U can choose the wrong magnetic order, or give one to a crystal that really has none."], "caution": "Some of these results are doubtful; see the notes after them.", "structure": {"cell": {"a": 5.002, "c": 8.801}, "sites": [["Ni", "2b", 0, 0, 0], ["Cr", "2c", "1/3", "2/3", 0.25], ["Te", "2d", "2/3", "1/3", 0.25], ["O", "12i", 0.0023, 0.3522, 0.1332]], "relaxed_in": "r²SCAN+U (U = 2.4 eV on Ni and 1 eV on Cr)", "starting_structure": "a calculated one from the Open Quantum Materials Database"}, "values": {"has_imaginary_modes": true, "most_imaginary_frequency_cm-1": -393, "most_imaginary_at": "M", "highest_frequency_cm-1": 718, "optical_frequencies_at_gamma_cm-1": [-36, -36, 92, 92, 143, 172, 172, 180, 180, 192, 196, 200, 200, 211, 211, 303, 314, 314, 335, 346, 346, 346, 346, 352, 352, 396, 417, 417, 427, 438, 438, 518, 518, 521, 521, 532, 532, 587, 587, 587, 603, 603, 607, 610, 667, 667, 674, 681, 681, 684, 704], "frequencies_at_zone_boundary_cm-1": {"M": [-393, -380, 120, 126, 126, 126, 129, 145, 159, 162, 172, 181, 182, 187, 195, 213, 249, 256, 275, 277, 319, 328, 332, 340, 346, 348, 372, 384, 401, 418, 433, 434, 456, 466, 466, 482, 523, 529, 546, 566, 594, 596, 596, 614, 620, 621, 631, 635, 673, 675, 675, 684, 701, 706], "L": [-380, -380, 122, 122, 124, 124, 139, 139, 161, 161, 179, 179, 184, 184, 202, 202, 248, 248, 286, 286, 322, 322, 337, 337, 350, 350, 369, 369, 405, 405, 439, 439, 461, 461, 477, 477, 528, 528, 555, 555, 592, 592, 601, 601, 614, 614, 647, 647, 668, 668, 682, 682, 703, 703], "A": [58, 58, 58, 58, 101, 101, 130, 130, 130, 130, 165, 165, 201, 201, 201, 201, 203, 203, 316, 316, 329, 329, 329, 329, 352, 352, 352, 352, 414, 414, 427, 427, 427, 427, 521, 521, 521, 521, 539, 539, 584, 584, 593, 593, 593, 593, 661, 661, 675, 675, 675, 675, 689, 689]}, "dispersion_cm-1": {"(ζ, 0, 0)": {"ζ = 0": [-36, -36, 0, 0, 0, 92, 92, 143, 172, 172, 180, 180, 192, 196, 200, 200, 211, 211, 303, 314, 314, 335, 346, 346, 346, 346, 352, 352, 396, 417, 417, 427, 438, 438, 518, 518, 521, 521, 532, 532, 587, 587, 587, 603, 603, 607, 610, 667, 667, 674, 681, 681, 684, 704], "ζ = 1/4*": [-281, -253, 53, 77, 111, 118, 120, 138, 164, 167, 171, 179, 184, 190, 201, 205, 209, 253, 266, 284, 321, 334, 339, 349, 355, 359, 367, 381, 413, 421, 422, 424, 429, 438, 490, 493, 526, 535, 537, 538, 579, 588, 588, 607, 608, 615, 640, 668, 669, 671, 681, 682, 692, 700], "ζ = 1/2": [-393, -380, 120, 126, 126, 126, 129, 145, 159, 162, 172, 181, 182, 187, 195, 213, 249, 256, 275, 277, 319, 328, 332, 340, 346, 348, 372, 384, 401, 418, 433, 434, 456, 466, 466, 482, 523, 529, 546, 566, 594, 596, 596, 614, 620, 621, 631, 635, 673, 675, 675, 684, 701, 706]}, "(ζ, ζ, 0)": {"ζ = 0": [-36, -36, 0, 0, 0, 92, 92, 143, 172, 172, 180, 180, 192, 196, 200, 200, 211, 211, 303, 314, 314, 335, 346, 346, 346, 346, 352, 352, 396, 417, 417, 427, 438, 438, 518, 518, 521, 521, 532, 532, 587, 587, 587, 603, 603, 607, 610, 667, 667, 674, 681, 681, 684, 704], "ζ = 1/3*": [-367, -367, -173, -151, 132, 132, 135, 135, 163, 169, 169, 173, 202, 202, 216, 216, 244, 248, 286, 286, 315, 315, 328, 328, 353, 362, 372, 372, 399, 414, 432, 434, 445, 445, 495, 495, 508, 514, 554, 554, 601, 601, 613, 613, 623, 623, 623, 643, 671, 671, 685, 685, 704, 711], "ζ = 1/2": [-393, -380, 120, 126, 126, 126, 129, 145, 159, 162, 172, 181, 182, 187, 195, 213, 249, 256, 275, 277, 319, 328, 332, 340, 346, 348, 372, 384, 401, 418, 433, 434, 456, 466, 466, 482, 523, 529, 546, 566, 594, 596, 596, 614, 620, 621, 631, 635, 673, 675, 675, 684, 701, 706]}, "(0, 0, ζ)": {"ζ = 0": [-36, -36, 0, 0, 0, 92, 92, 143, 172, 172, 180, 180, 192, 196, 200, 200, 211, 211, 303, 314, 314, 335, 346, 346, 346, 346, 352, 352, 396, 417, 417, 427, 438, 438, 518, 518, 521, 521, 532, 532, 587, 587, 587, 603, 603, 607, 610, 667, 667, 674, 681, 681, 684, 704], "ζ = 1/4*": [30, 30, 54, 56, 56, 87, 87, 134, 164, 170, 173, 173, 194, 194, 197, 202, 208, 208, 306, 319, 319, 328, 338, 338, 350, 350, 352, 352, 402, 420, 420, 423, 435, 435, 519, 519, 521, 521, 535, 537, 586, 588, 588, 590, 600, 600, 635, 669, 669, 672, 679, 679, 685, 699], "ζ = 1/2": [58, 58, 58, 58, 101, 101, 130, 130, 130, 130, 165, 165, 201, 201, 201, 201, 203, 203, 316, 316, 329, 329, 329, 329, 352, 352, 352, 352, 414, 414, 427, 427, 427, 427, 521, 521, 521, 521, 539, 539, 584, 584, 593, 593, 593, 593, 661, 661, 675, 675, 675, 675, 689, 689]}}, "density_of_states": {"bin_width_cm-1": 40, "percent_of_modes": [0, 1, 2, 6, 12, 4, 4, 3, 10, 4, 8, 3, 5, 6, 6, 7, 7, 7], "percent_imaginary": 5.7}, "mean_frequency_cm-1": null, "zero_point_energy_meV_per_atom": null, "vibrational_entropy_J_per_K_mol_atoms": null, "isochoric_heat_capacity_J_per_K_mol_atoms": null}, "ground_state": {"method": "r²SCAN+U", "program": "our DFT code", "energy_above_hull_meV_per_atom": 78, "magnetic_order": "ferrimagnetic"}, "notes_on_the_results": {"notes": ["The imaginary modes weren't calculated again with more k-points, although too few can make one where the bands are steep.", "There are imaginary modes at 3 of the 4 wavevectors that were calculated. The lowest calculated mode is 393i cm⁻¹ at M. It has 66% of its kinetic energy on O, 19% on Cr and 14% on Te, and moves the atoms mostly perpendicular to c. O moves furthest. So the crystal, as calculated, would distort at 0 K.", "The sums over the modes don't count as values, since they need every mode to be real. With every imaginary mode, which is 5.7% of all, taken as a real one of the same size, the sums over the zone give a mean frequency of 394 cm⁻¹, a zero-point energy of 73.3 meV per atom, and at 298 K an entropy of 16.8 and a heat capacity of 18.2 J/(K·mol of atoms). The lowest gap in the spectrum runs from 567 to 575 cm⁻¹.", "It's calculated as a metal, without LO–TO splitting, so if the real crystal has a gap, the top of each band of modes may be too low.", "The remaining notes are on the crystal's structure and ground state.", "The Cr ions lie on a symmetry axis and, by a rough count from the net moment, may have their d level partly filled, and no run started from a Jahn–Teller distortion that alternates from ion to ion. So r²SCAN+U could have missed a gap that needs such a distortion, or an order of the orbitals or charges.", "The crystal comes out as a metal with its U, which suits insulators: a U favours moments, and an order of charges or orbitals that would open a gap can be missed."]}, "run_times": {"this_property": ["Our DFT code, r²SCAN+U single point, 48 runs (spin-polarised): from 15 s (18 atoms, 384 k-points) to 5.5 min (36 atoms, 192 k-points) on 16 vCPUs (AMD EPYC), summing to 2.5 h.", "phonopy, phonon spectrum and thermal properties from given force constants (18 atoms): 2 s on 4 vCPUs (AMD EPYC).", "phonopy, phonon density of states from given force constants (18 atoms): 2 s on 4 vCPUs (AMD EPYC).", "phonopy, phonon dispersion from given force constants (18 atoms): 2 s on 4 vCPUs (AMD EPYC).", "Together these used 40 vCPU-hours."]}}